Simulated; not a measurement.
{"formula": "Y5SiTe5", "space_group": "C2/m", "property": "plasma frequency and Fermi velocity", "method": {"name": "r²SCAN+rVV10", "program": "The DFT code and BoltzTraP2 26.3.1", "known_error": "In our tests on 28 metals, its plasma frequencies missed the measured ones by 13% in the median and were mostly too high, most of all in the magnets Fe and FeSn, at 1.7 and 2.6 times the measured."}, "notes": ["BoltzTraP2 interpolated the bands from 168 irreducible k-points. The sums over the Fermi surface are at 300 K, without spin–orbit coupling. The plasma frequency is Drude's, unscreened. All electrons are taken to have one mean free path λ, which isn't calculated. Correlations that make electrons heavier are left out."], "structure": {"cell": {"a": 13.628, "b": 6.086, "c": 8.569, "beta": 108.67}, "sites": [["Y", "2a", 0, 0, 0], ["Y", "4i", 0.3439, 0, 0.1594], ["Y", "4i", 0.3444, 0, 0.6831], ["Si", "2b", 0, 0.5, 0], ["Te", "2d", 0, 0.5, 0.5], ["Te", "4i", 0.1645, 0, 0.8256], ["Te", "4i", 0.1717, 0, 0.3364]], "relaxed_in": "r²SCAN+rVV10", "starting_structure": "a calculated one from the Alexandria database"}, "values": {"plasma_frequency_eV": 2.53, "rms_fermi_velocity_1e5_m_per_s": 5.8, "resistivity_times_mean_free_path_1e-16_ohm_m2": 45.5, "lowest_plasma_frequency_eV": 2.22, "highest_plasma_frequency_eV": 2.96, "resistivity_times_mean_free_path_along_best_axis_1e-16_ohm_m2": 34.9, "resistivity_times_mean_free_path_along_worst_axis_1e-16_ohm_m2": 55.9}, "ground_state": {"method": "r²SCAN+rVV10", "program": "dft", "energy_above_hull_meV_per_atom": 0, "magnetic_order": "none"}, "notes_on_the_results": {"notes": ["The plasma frequency is 2.96 eV along b, 2.36 at 9° from [10−1] and 2.22 at 18° from [101], with a root mean square of 2.53. On their own k-mesh, these sums have 0.22 states per eV and atom at the Fermi level.", "The resistivity times λ is 34.9 × 10⁻¹⁶ Ω m² along b, 51.5 at 18° from a and 55.9 at 18° from the normal to the ab plane, with a harmonic mean of 45.5."]}, "run_times": {"this_property": ["r²SCAN+rVV10 single point with band energies, 3 runs (11 atoms, 135 k-points): from 8 s (bands at 72 k-points) to 24 s (bands at 320 k-points) on 16 vCPUs (AMD EPYC), summing to 47 s.", "BoltzTraP2, band interpolation and Boltzmann transport, 2 runs (11 atoms, 4 bands): 3 s (72 irreducible k-points) and 3 s (168 irreducible k-points) on 4 vCPUs (Intel Xeon).", "Together these used 13 vCPU-minutes."]}}